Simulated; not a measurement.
{"formula": "Na6WP4", "space_group": "P6_3mc", "property": "Bader charges", "method": {"name": "r²SCAN, with Bader's analysis of the density", "program": "our DFT code", "known_error": "In our tests on over 100 crystals, our DFT code's and VASP's mean charges of an element differed by 0.01 e in the median, and by about 0.3 e at most, in perchlorates, where our DFT code's match a calculation with all the electrons."}, "notes": ["A Bader charge is not an oxidation state: in a salt it's usually smaller, and in an alloy it also counts how the atoms share the space.", "Our own script averages the atoms' charges, and gives any maximum of the density on a bond between two like atoms of a non-metal or metalloid to those atoms.", "The values leave out spin–orbit coupling.", "The remaining notes are on the crystal's structure and ground state.", "The gap in r²SCAN is typically 20 to 30% too narrow, by our tests."], "structure": {"cell": {"a": 9.117, "c": 7.142}, "sites": [["Na", "6c", 0.1477, 0.8523, 0], ["Na", "6c", 0.4676, 0.5324, 0.3228], ["W", "2b", "1/3", "2/3", 0.7107], ["P", "2b", "1/3", "2/3", 0.0329], ["P", "6c", 0.1946, 0.8054, 0.6083]], "relaxed_in": "r²SCAN", "starting_structure": "a calculated one from the Materials Project"}, "values": {"mean_charges_e": {"Na": 0.83, "W": 1.06, "P": -1.51}, "mean_basin_volumes_Å3": {"Na": 10.3, "W": 17.8, "P": 43.5}}, "ground_state": {"method": "r²SCAN", "program": "our DFT code", "energy_above_hull_meV_per_atom": 0, "magnetic_order": "none"}, "run_times": {"this_property": ["Our DFT code, r²SCAN single point with Bader charges (22 atoms, 96 k-points): 39 s on 4 vCPUs (AMD EPYC)."]}}